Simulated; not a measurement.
{"material": "amorphous SiO₂/largely crystalline HfO₂ with an oxide layer of 75% Mg and 25% Ca", "family": "dipole layers between amorphous silica and largely crystalline hafnia", "design": {"dopant": "Mg", "codopant": "Ca", "share": 25}, "added_cations_1e14_per_cm2": {"Ca": 1.81, "Mg": 5.44}, "method": "Learned potentials made this structure. NEP89 quenched the two films, and PET-MAD relaxed them, and then, with every mass set to 25 u, melted the middle of the stack at 5000 K, held it at 3200 K for 4.5 ps, cooled it to 1400 K in 9 ps and then to 100 K, and relaxed it. r²SCAN at 500 eV (PAW, Γ point, dipole correction) then relaxed it for up to 12 steps, towards 0.12 eV/Å. Atoms tagged 0 stayed where the potentials put them, and those tagged 2 moved as one body. The undoped stacks' and crystalline oxides' values were calculated beforehand in the DFT code, with the same PAW files. A threshold shift is the vacuum step of a blank, which is the same stack with a layer of HfO₂, less this stack's.", "check_against_measurements": "This method missed its check: for six elements, differences between mean shifts were 0.32 V off, where 0.25 was allowed and predicting no change gives 0.44. That supports a large change's direction, and not its size. The other quantities are unchecked. No measured shift was compared for Ca.", "limits": "There is no silicon channel, gate metal or fixed charge, and the layer was put at the interface by hand. The potentials have no explicit long-range electrostatics. PET-MAD's energies favour large dipoles more than r²SCAN's do, so it probably exaggerates differences between layers. The slab's free faces can set its gap. The melt's height is fixed by an assumed volume for each oxide, which the added thickness mostly repeats.", "note": "This is one small glass. Its step scatters from glass to glass by 0.6 to 1.2 V, depending on the layer, so only the mean of many is a prediction. A state's shares are as the DFT code divides it among the atoms, and another division would give other shares.", "zero_of_the_shifts": "The blank only adds HfO₂ to HfO₂, which should shift nothing, yet its vacuum step lies 0.26 ± 0.05 V from that of the stack with no layer, for an unknown cause. So the zero of these shifts is unsure by about that much, and those from the blank were mostly more negative than the measured ones.", "threshold_shift_of_all_cells_V": {"mean": -0.391, "standard_error": 0.074, "cells": 128, "mean_from_the_stack_with_no_layer": -0.126}, "r2SCAN": {"vacuum_step_hafnia_less_silica_eV": -1.423, "slab_gap_eV": 4.139, "highest_filled_state_shares": {"O": 0.94, "Si": 0.03, "Hf": 0.0, "Mg": 0.01, "Ca": 0.01}, "lowest_empty_state_shares": {"O": 0.4, "Si": 0.0, "Hf": 0.6, "Mg": 0.0, "Ca": 0.0}, "threshold_shift_V": 0.407, "largest_force_left_eV_per_angstrom": 0.116, "dopants": {"Ca": {"effective_coordination_number": 4.16, "oxygen_bond_angstrom": 2.326, "share_of_its_oxygens_on_Si": 0.57, "share_of_its_oxygens_on_Hf": 0.43}, "Mg": {"effective_coordination_number": 4.03, "oxygen_bond_angstrom": 2.009, "share_of_its_oxygens_on_Si": 0.63, "share_of_its_oxygens_on_Hf": 0.58}}, "Si_O_Si_bridges": 39, "oxygens_on_one_Si": 18, "O_O_bonds": 0}, "structure_from_the_learned_potentials": {"cell_angstrom": [10.5, 10.5, 28.0], "elements": "O Si O O O Si Si Si Si O O Si O O O O Si O O O O O O Si O Si O O O O O Si O O O O Si O O Si O O Si O Si Si O O O Si Si Si Si O Si Si O Si O O O Si Si O O O O O O O O O O Hf O O O Hf Hf Hf O O O Hf O O O O Hf Hf Hf Hf O Hf Hf O O O O O Hf Hf O O O Hf Hf Hf O O O O O O O Hf O O O O O O O Hf O O Hf Hf Hf O O Hf O O O O Hf O O O O O O Hf O Mg Mg Ca Mg O Mg O O O O O O Mg Mg Ca", "tags": "1001110111111100000110001101011101111010101110000101000111010000011100012222111221212111111121221122212122212222111211122112121221112211221122121111111111111111", "positions_angstrom": [[5.506, 1.8, 10.638], [4.524, 10.298, 5.721], [1.972, 4.996, 6.267], [3.726, 0.003, 9.927], [4.155, 6.491, 9.778], [5.582, 3.307, 11.207], [3.104, 3.962, 6.837], [0.457, 5.682, 11.319], [5.547, 8.557, 12.715], [0.864, 8.542, 10.205], [8.436, 6.159, 15.253], [0.493, 8.658, 11.81], [3.574, 1.085, 12.376], [7.055, 4.011, 10.709], [4.598, 0.019, 7.359], [3.506, 0.895, 5.057], [0.924, 6.164, 6.732], [7.426, 4.479, 6.114], [9.435, 8.549, 8.431], [1.889, 5.24, 10.583], [8.494, 1.376, 12.017], [1.912, 10.171, 6.662], [0.801, 6.593, 8.301], [9.848, 1.529, 6.065], [1.389, 9.401, 12.909], [6.949, 5.932, 15.91], [3.828, 8.836, 5.496], [0.402, 1.153, 10.938], [4.62, 3.964, 6.17], [4.255, 4.096, 10.729], [6.865, 6.388, 9.454], [10.443, 7.569, 9.263], [3.237, 8.404, 8.015], [4.16, 8.477, 13.513], [6.918, 7.218, 17.002], [5.566, 3.3, 12.807], [4.564, 0.592, 11.231], [7.57, 10.186, 7.314], [7.813, 3.335, 14.104], [2.565, 8.672, 6.541], [9.533, 9.453, 11.803], [9.697, 3.078, 6.472], [6.321, 2.77, 14.17], [5.76, 7.432, 11.563], [5.563, 7.275, 9.966], [2.15, 1.126, 5.94], [9.974, 0.565, 7.378], [9.91, 5.659, 6.348], [6.497, 2.114, 6.701], [3.346, 5.105, 9.832], [7.138, 0.727, 6.13], [9.476, 0.504, 11.056], [8.919, 4.444, 6.82], [8.658, 4.427, 8.438], [4.135, 9.626, 8.643], [7.261, 4.823, 9.254], [5.42, 8.697, 9.197], [8.895, 2.708, 18.233], [6.092, 4.233, 8.316], [10.33, 4.427, 12.098], [2.488, 2.455, 6.836], [8.942, 10.105, 8.196], [6.124, 3.7, 6.773], [1.508, 7.546, 6.058], [8.492, 1.073, 5.286], [0.777, 7.035, 12.269], [8.693, 0.239, 9.647], [9.867, 6.408, 10.287], [3.309, 4.565, 8.302], [6.03, 0.002, 5.185], [0.724, 1.404, 5.208], [6.342, 1.116, 14.278], [3.636, 2.882, 21.125], [5.386, 3.998, 21.406], [0.14, 5.408, 20.924], [5.38, 5.369, 22.875], [10.328, 2.26, 17.568], [7.188, 0.375, 18.87], [7.177, 5.841, 18.832], [7.139, 1.415, 22.515], [7.137, 0.159, 20.934], [0.472, 10.036, 17.042], [1.885, 0.119, 22.887], [5.278, 3.197, 17.447], [7.134, 8.132, 21.116], [5.47, 9.59, 19.33], [0.48, 4.734, 17.027], [0.361, 7.263, 17.134], [0.131, 6.224, 15.477], [3.621, 0.629, 18.822], [0.221, 5.888, 18.746], [1.783, 3.152, 17.666], [3.625, 5.409, 20.924], [0.422, 10.014, 14.949], [8.89, 3.997, 21.409], [8.883, 5.372, 22.876], [1.859, 9.595, 19.224], [3.779, 9.794, 17.344], [8.892, 0.12, 22.886], [5.387, 0.12, 22.889], [5.384, 9.25, 21.416], [3.699, 5.831, 18.841], [3.634, 0.158, 20.932], [3.49, 2.072, 17.27], [0.139, 2.882, 21.127], [3.63, 6.66, 22.51], [1.887, 4.0, 21.412], [0.079, 0.362, 18.837], [0.138, 0.16, 20.928], [0.133, 8.134, 21.119], [5.39, 2.562, 22.935], [1.879, 7.812, 22.939], [8.812, 4.141, 19.01], [5.366, 4.35, 19.221], [5.449, 1.62, 18.802], [3.638, 1.413, 22.515], [1.881, 4.326, 19.26], [8.924, 6.673, 19.009], [1.426, 1.152, 14.537], [1.889, 2.562, 22.943], [5.385, 7.81, 22.938], [5.634, 10.016, 11.873], [5.407, 3.116, 15.468], [7.132, 6.663, 22.505], [8.867, 1.594, 19.417], [7.129, 5.408, 20.92], [5.408, 8.475, 17.645], [8.885, 9.25, 21.412], [0.139, 1.411, 22.516], [6.743, 9.981, 17.094], [2.011, 6.097, 14.813], [2.011, 8.511, 17.436], [7.141, 2.883, 21.122], [8.88, 7.812, 22.936], [5.637, 5.971, 15.031], [1.976, 6.916, 18.997], [1.883, 9.25, 21.413], [3.632, 8.133, 21.125], [1.799, 1.62, 19.035], [3.598, 4.565, 17.218], [1.883, 5.37, 22.886], [8.888, 2.563, 22.942], [8.879, 9.648, 19.236], [0.133, 6.664, 22.509], [8.867, 10.252, 14.809], [2.296, 7.806, 13.789], [3.803, 5.839, 15.627], [1.581, 2.058, 12.461], [7.539, 0.038, 13.114], [7.621, 2.116, 17.354], [8.343, 8.223, 14.761], [10.265, 7.97, 14.608], [6.874, 4.748, 17.088], [6.876, 8.698, 13.62], [5.437, 6.945, 19.087], [2.154, 8.95, 15.437], [3.763, 7.233, 17.154], [7.543, 0.756, 15.81], [8.67, 3.351, 12.374], [3.599, 0.159, 14.5]]}, "structure_after_r2SCAN": {"cell_angstrom": [10.5, 10.5, 28.0], "elements": "O Si O O O Si Si Si Si O O Si O O O O Si O O O O O O Si O Si O O O O O Si O O O O Si O O Si O O Si O Si Si O O O Si Si Si Si O Si Si O Si O O O Si Si O O O O O O O O O O Hf O O O Hf Hf Hf O O O Hf O O O O Hf Hf Hf Hf O Hf Hf O O O O O Hf Hf O O O Hf Hf Hf O O O O O O O Hf O O O O O O O Hf O O Hf Hf Hf O O Hf O O O O Hf O O O O O O Hf O Mg Mg Ca Mg O Mg O O O O O O Mg Mg Ca", "tags": "1001110111111100000110001101011101111010101110000101000111010000011100012222111221212111111121221122212122212222111211122112121221112211221122121111111111111111", "positions_angstrom": [[5.625, 1.874, 10.528], [4.524, 10.298, 5.721], [1.972, 4.996, 6.267], [3.782, 0.038, 9.918], [4.25, 6.493, 9.818], [5.642, 3.374, 11.112], [3.104, 3.962, 6.837], [0.499, 5.777, 11.321], [5.809, 8.688, 12.677], [0.889, 8.553, 10.166], [8.788, 6.367, 15.048], [0.529, 8.757, 11.765], [3.746, 1.247, 12.277], [7.078, 4.117, 10.661], [4.598, 0.019, 7.359], [3.506, 0.895, 5.057], [0.924, 6.164, 6.732], [7.426, 4.479, 6.114], [9.435, 8.549, 8.431], [1.941, 5.343, 10.588], [8.557, 1.529, 11.896], [1.912, 10.171, 6.662], [0.801, 6.593, 8.301], [9.848, 1.529, 6.065], [1.544, 9.56, 12.7], [7.251, 6.357, 15.598], [3.828, 8.836, 5.496], [0.458, 1.322, 10.815], [4.62, 3.964, 6.17], [4.229, 4.072, 10.714], [6.914, 6.45, 9.368], [10.45, 7.581, 9.253], [3.237, 8.404, 8.015], [4.473, 8.644, 13.557], [7.247, 7.852, 16.417], [5.708, 3.47, 12.711], [4.698, 0.665, 11.149], [7.57, 10.186, 7.314], [7.989, 3.208, 14.126], [2.565, 8.672, 6.541], [9.625, 9.62, 11.762], [9.697, 3.078, 6.472], [6.405, 2.908, 14.051], [5.918, 7.529, 11.536], [5.641, 7.324, 9.956], [2.15, 1.126, 5.94], [9.974, 0.565, 7.378], [9.91, 5.659, 6.348], [6.497, 2.114, 6.701], [3.384, 5.143, 9.819], [7.138, 0.727, 6.13], [9.554, 0.636, 10.976], [8.919, 4.444, 6.82], [8.658, 4.427, 8.438], [4.135, 9.626, 8.643], [7.273, 4.876, 9.208], [5.437, 8.721, 9.17], [9.236, 3.284, 18.036], [6.092, 4.233, 8.316], [10.454, 4.488, 12.096], [2.488, 2.455, 6.836], [8.942, 10.105, 8.196], [6.124, 3.7, 6.773], [1.508, 7.546, 6.058], [8.492, 1.073, 5.286], [0.713, 7.137, 12.28], [8.716, 0.28, 9.623], [9.878, 6.427, 10.28], [3.309, 4.565, 8.302], [6.03, 0.002, 5.185], [0.724, 1.404, 5.208], [6.328, 1.271, 14.189], [3.991, 3.506, 20.893], [5.741, 4.623, 21.174], [0.494, 6.033, 20.693], [5.734, 5.994, 22.643], [10.645, 2.814, 17.337], [7.521, 0.967, 18.635], [7.543, 6.389, 18.625], [7.494, 2.04, 22.284], [7.491, 0.783, 20.702], [0.794, 10.573, 16.82], [2.24, 0.743, 22.656], [5.582, 3.749, 17.285], [7.488, 8.757, 20.885], [5.814, 10.155, 19.071], [0.788, 5.274, 16.844], [0.722, 7.78, 16.909], [0.402, 6.678, 15.251], [3.927, 1.181, 18.579], [0.576, 6.478, 18.514], [2.099, 3.728, 17.485], [3.979, 6.034, 20.693], [0.64, 10.448, 14.728], [9.244, 4.621, 21.177], [9.238, 5.996, 22.644], [2.226, 10.189, 18.982], [4.131, 10.37, 17.051], [9.246, 0.744, 22.654], [5.741, 0.744, 22.657], [5.738, 9.874, 21.184], [4.07, 6.432, 18.588], [3.988, 0.782, 20.7], [3.78, 2.632, 17.094], [0.493, 3.506, 20.895], [3.984, 7.285, 22.278], [2.241, 4.624, 21.181], [0.416, 0.936, 18.6], [0.493, 0.784, 20.696], [0.487, 8.758, 20.888], [5.745, 3.186, 22.704], [2.233, 8.437, 22.708], [9.158, 4.723, 18.8], [5.698, 4.949, 19.038], [5.757, 2.188, 18.612], [3.992, 2.037, 22.284], [2.223, 4.933, 19.045], [9.25, 7.272, 18.712], [1.637, 1.544, 14.226], [2.244, 3.186, 22.711], [5.739, 8.434, 22.706], [5.792, 10.117, 11.784], [5.626, 3.429, 15.348], [7.486, 7.287, 22.273], [9.216, 2.18, 19.222], [7.484, 6.032, 20.689], [5.775, 9.082, 17.333], [9.239, 9.874, 21.18], [0.493, 2.035, 22.284], [7.136, 10.575, 16.862], [2.291, 6.534, 14.617], [2.331, 9.045, 17.201], [7.495, 3.507, 20.89], [9.234, 8.436, 22.705], [5.954, 6.235, 14.716], [2.351, 7.506, 18.774], [2.237, 9.874, 21.181], [3.986, 8.757, 20.894], [2.109, 2.209, 18.848], [3.939, 5.134, 17.012], [2.238, 5.994, 22.655], [9.242, 3.187, 22.711], [9.225, 10.24, 19.011], [0.487, 7.288, 22.278], [9.085, 10.724, 14.645], [2.605, 8.223, 13.652], [4.138, 6.39, 15.353], [1.802, 2.348, 12.137], [7.664, 0.24, 13.054], [7.933, 2.723, 17.191], [8.501, 8.732, 14.942], [10.41, 8.443, 14.55], [7.111, 5.329, 16.907], [7.156, 8.892, 13.534], [5.86, 7.539, 18.732], [2.41, 9.428, 15.216], [4.116, 7.801, 16.887], [7.932, 1.476, 15.55], [8.843, 3.407, 12.38], [3.894, 0.594, 14.457]]}, "run_times": ["melt and quench of 2 cells with the learned potential PET-MAD, 64 runs (160 atoms): 2,763 to 6,867 s each on 4 vCPUs (AMD EPYC).", "r²SCAN relaxation, 128 runs (160 atoms): 96 to 1,149 s each on 16 vCPUs (AMD EPYC, Intel Xeon).", "HSE06 single point, 4 runs (160 atoms): 396 to 776 s each on 16 vCPUs (AMD EPYC, Intel Xeon)."]}